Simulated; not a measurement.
{"formula": "SrNb8O14", "space_group": "Pbam", "property": "pair of antisites", "of": {"defect": "Nb and Sr on each other's sites", "ends_as": "another defect, in which an exchanged atom lies far from the site that it was given", "charge": 0}, "method": {"name": "r²SCAN supercell, relaxed in a fixed cell", "program": "dft", "known_error": "It wasn't checked against measurement; in our tests larger cells changed it by up to 0.52 eV, and may change it by more where the two atoms aren't neighbours or leave their sites."}, "notes": ["Two nearby atoms of unlike elements, from among Nb and Sr, were exchanged in a supercell of 92 atoms that repeats every 11.0 Å, and all atoms were relaxed in the fixed cell.", "Only the neutral defect was calculated, though in a crystal with a gap a charged one may cost less.", "An element's sites are numbered in the order in which the structure lists them."], "caution": "The crystal's structure or ground state is in some doubt; see the notes after the results.", "structure": {"cell": {"a": 9.255, "b": 10.281, "c": 5.949}, "sites": [["Sr", "2a", 0, 0, 0], ["Nb", "4g", 0.1195, 0.335, 0], ["Nb", "4h", 0.117, 0.8371, 0.5], ["Nb", "8i", 0.1253, 0.5767, 0.2313], ["O", "2b", 0, 0, 0.5], ["O", "2d", 0, 0.5, 0.5], ["O", "4g", 0.2365, 0.1514, 0], ["O", "4h", 0.233, 0.6802, 0.5], ["O", "8i", 0.0057, 0.7537, 0.2466], ["O", "8i", 0.2393, 0.9136, 0.2468]], "relaxed_in": "r²SCAN", "starting_structure": "a measured one from the Crystallography Open Database"}, "values": {"energy_to_exchange_two_nearby_atoms_eV": 6.85}, "ground_state": {"method": "r²SCAN", "program": "dft", "energy_above_hull_meV_per_atom": 0, "magnetic_order": "none"}, "notes_on_the_results": {"notes": ["The cheapest pair is Nb2–Sr (3.58 Å), whose exchange takes 6.85 eV.", "The exchanged Nb ends 1.1 Å from the site that it was given, so the energy is that of what the swap turns into, and not of a plain pair of antisites. The distances that shorten by 0.4 Å or more, to under 3.6 Å, are 2 Nb–O from 2.93 to 2.04 Å, 2 Nb–O from 2.80 to 2.07 Å, 2 Nb–Nb from 3.60 to 3.02 Å, 1 O–Sr from 2.97 to 2.44 Å, 1 Nb–Nb from 3.91 to 3.21 Å, 1 Nb–O from 2.97 to 2.33 Å and 4 more, which may include new bonds. In all, 1 Nb and 1 O move by 0.6 to 1.1 Å.", "The exchanged atoms' moments: Nb +0.5 μB, against +0.0 on its own site. Each is counted in a sphere whose size follows the atom's shortest bond, so part of a change can come from that. It has a moment of 2.00 μB. The crystal's gap in r²SCAN is 0.41 eV, and the swap leaves no level deep in it, and no free electrons or holes. Its filled levels lie up to about 0.1 eV above the valence band.", "A learned potential (PET-OMat) gave DFT its first guesses. It also pushed the atoms around this pair to look for other minima, and the lowest that it reached in that way led DFT to a higher form. Also relaxed: Nb1–Sr (3.62 Å), 0.21 eV higher; Nb2–Sr (3.58 Å) from a pushed guess, 0.55 eV higher; Nb1–Sr (3.91 Å), 0.91 eV higher; Nb3–Sr (3.81 Å), 0.92 eV higher.", "The remaining notes are on the crystal's structure and ground state.", "In r²SCAN, a gap as narrow as this crystal's is often half the real one, or less."]}, "run_times": {"this_property": ["The learned potential PET-OMat, relaxations of a supercell with an antisite pair (92 atoms, 4 defect positions): 85 s on 16 vCPUs (AMD EPYC).", "r²SCAN relaxation in a fixed cell, 9 runs (92 atoms, 2×2×2 k-mesh): from 47 s (6 steps) to 2.2 min (17 steps) on 16 vCPUs (AMD EPYC), summing to 14 min.", "r²SCAN single point, 13 runs (92 atoms, spin-polarised): from 55 s (2×2×2 k-mesh) to 3.9 min (32 k-points) on 16 vCPUs, summing to 20 min.", "r²SCAN single point (46 atoms, 16 k-points): 16 s on 4 vCPUs (Intel Xeon 6975P-C).", "Together these used 9.5 vCPU-hours.", "Its runs, timed or not, include those on the perfect crystal."]}}